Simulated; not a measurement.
{"formula": "LiNdSn2", "space_group": "Cmcm", "property": "Bader charges", "method": {"name": "r²SCAN, with Bader's analysis of the density", "program": "our DFT code", "known_error": "In our tests on ten compounds of lanthanides with 4f in the core, our DFT code's charge on the lanthanide was 0.03 to 0.08 e higher than VASP's, and no other element's differed by more."}, "notes": ["Sites are numbered by element in the order of the structure's list, and are given only where an element's atoms differ by 0.05 e or more.", "A Bader charge is not an oxidation state: in a salt it's usually smaller, and in an alloy it also counts how the atoms share the space.", "Our own script averages the atoms' charges, and gives any maximum of the density on a bond between two like atoms of a non-metal or metalloid to those atoms.", "Electrons between the atoms, as in an electride, count as an atom's unless the density has a maximum there.", "The values leave out spin–orbit coupling.", "The remaining notes are on the crystal's structure and ground state.", "A real form can lie above another if it is made at high pressure or temperature. DFT can also misrank two forms, as r²SCAN puts rutile above anatase, and hcp Co above bcc.", "Nd is calculated as trivalent, with its 4f electrons held in the core, so their moment and levels are left out. Its PAW file is pslibrary's, regenerated with an added f projector that was set by agreement with VASP.", "The ground state's values with spin–orbit coupling are our DFT code's without it, plus the changes that VASP finds in r²SCAN, since our DFT code can't add it with our PAW files that hold 4f electrons in the core."], "caution": "The crystal's structure or ground state is in some doubt; see the notes after the results.", "structure": {"cell": {"a": 4.525, "b": 19.094, "c": 4.496}, "sites": [["Li", "4c", 0, 0.1754, 0.25], ["Nd", "4c", 0, 0.392, 0.25], ["Sn", "4c", 0, 0.0441, 0.25], ["Sn", "4c", 0, 0.7501, 0.25]], "relaxed_in": "r²SCAN", "starting_structure": "a calculated one from the Materials Project"}, "values": {"mean_charges_e": {"Li": 0.82, "Nd": 1.43, "Sn": -1.13}, "charges_of_unlike_sites_e": {"Sn1": -1.09, "Sn2": -1.16}, "mean_basin_volumes_Å3": {"Li": 3.3, "Nd": 23.9, "Sn": 35.0}}, "ground_state": {"method": "r²SCAN", "program": "our DFT code", "energy_above_hull_meV_per_atom": 30, "magnetic_order_without_4f_moments": "none"}, "notes_on_the_results": {"notes": ["The remaining notes are on the crystal's structure and ground state.", "Another structure of this formula, one built by analogy with a form of LiNdGe₂, in space group Pnma, lies 14 meV per atom below the crystal."]}, "run_times": {"this_property": ["Our DFT code, r²SCAN single point with Bader charges (8 atoms, 512 k-points): 40 s on 4 vCPUs (AMD EPYC)."]}}